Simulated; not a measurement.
{"formula": "BaPdCuSn2", "space_group": "I-4m2", "property": "electric field gradients and quadrupole couplings", "method": {"name": "r²SCAN", "program": "our DFT code", "known_error": "In our tests on 74 crystals, 83 quadrupole couplings of various elements lay typically 10% from the measured ones, and within 25% four times in five, though small ones can be far off."}, "notes": ["The gradients are for atoms at rest. Vzz is the tensor's principal value of largest size. A coupling is the size of eQVzz/h, for the isotope's tabulated quadrupole moment Q (Stone, IAEA, INDC(NDS)-0833, 2021).", "Spin–orbit coupling is left out, which can move the gradients at and beside Sn. In our tests it moved some heavy elements' by next to nothing, and Bi's in Bi₂Se₃ by over half.", "The gradient at Pd is what is left of large parts that cancel. In our repeats of gradients over 0.3 × 10²¹ V/m² that passed our other checks, our DFT code's and VASP's sizes differed by over a quarter at 3 of 36 sites of Pd and 12 of 55 of Pt."], "caution": "Some of these results are doubtful; see the notes after them.", "structure": {"cell": {"a": 4.742, "c": 10.961}, "sites": [["Ba", "2a", 0, 0, 0], ["Pd", "2c", 0, 0.5, 0.25], ["Cu", "2d", 0, 0.5, 0.75], ["Sn", "4e", 0, 0, 0.3608]], "relaxed_in": "r²SCAN", "starting_structure": "a calculated one from the Alexandria database"}, "values": {"sites": {"Ba": {"Vzz_1e21_V_per_m2": -1.91, "asymmetry": 0.0, "isotope": "137Ba", "quadrupole_coupling_size_MHz": 10.9, "highest_NQR_line_MHz": 5.46}, "Pd": {"Vzz_1e21_V_per_m2": 2.33, "asymmetry": 0.0, "isotope": "105Pd", "quadrupole_coupling_size_MHz": 37.3, "highest_NQR_line_MHz": 11.2}, "Cu": {"Vzz_1e21_V_per_m2": 0.35, "asymmetry": 0.0, "Vzz_axis": "along c", "isotope": "63Cu", "quadrupole_coupling_size_MHz": 1.87, "highest_NQR_line_MHz": 0.933}, "Sn": {"Vzz_1e21_V_per_m2": 12.5, "asymmetry": 0.03}}}, "ground_state": {"method": "r²SCAN", "program": "our DFT code", "energy_above_hull_meV_per_atom": 62, "magnetic_order": "none"}, "notes_on_the_results": {"notes": ["At Cu, a coarser mesh of k-points changes the gradient by 11%.", "By Löwdin's projections, Cu's d orbitals hold 9.75 electrons, and dxy + dx²−y² − (dxz + dyz)/2 − dz² is −0.01, with z along the axis of Vzz. These counts move charge from anions to cations, so they compare only between sites with like neighbours, and to about 0.03 electron. A positive imbalance makes Vzz more positive, but uneven p orbitals, which aren't counted, often outweigh it.", "At Ba, Pd and Sn, a coarser mesh of k-points may change the gradient by up to a quarter, or by 0.04 × 10²¹ V/m² where it is small."]}, "run_times": {"this_property": ["Our DFT code, r²SCAN single point with electric field gradients, 2 runs (5 atoms): 53 s (1,600 k-points) and 88 s (3,200 k-points) on 4 vCPUs (Intel Xeon).", "Our DFT code, r²SCAN single point (5 atoms, 864 k-points): 26 s on 4 vCPUs (Intel Xeon).", "Together these used 11 vCPU-minutes."]}}